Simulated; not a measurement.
{"formula": "Y2BeO4", "space_group": "Pnma", "property": "elastic stiffness", "method": {"name": "r²SCAN, from the stresses under strains of about 1% with the atoms relaxed, at 0 K", "program": "dft", "known_error": "In our tests of r²SCAN on semiconductors and insulators without moments, the bulk modulus was typically 6% from the measured one (167 crystals), and the shear modulus 4%, mostly too high (57)."}, "notes": ["The constants are the independent ones, in Voigt's notation, with x along a and y in the plane of a and b.", "The first three moduli are a polycrystal's, as Hill's means of Reuss's and Voigt's bounds, and they give the sound speeds and the Debye temperature. The hydrostatic bulk modulus is a single crystal's, in the limit of zero pressure. The minimum conductivity is Cahill's estimate of what vibrations alone would carry in the same solid fully disordered, at high temperature, and isn't the crystal's.", "An elastically stable crystal can still have unstable vibrations.", "The remaining notes are on the crystal's structure and ground state.", "The gap in r²SCAN is typically 20 to 30% too narrow, by our tests."], "structure": {"cell": {"a": 10.402, "b": 3.535, "c": 9.884}, "sites": [["Y", "4c", 0.0902, 0.25, 0.1769], ["Y", "4c", 0.1165, 0.25, 0.5887], ["Be", "4c", 0.1951, 0.25, 0.8741], ["O", "4c", 0.0142, 0.25, 0.3853], ["O", "4c", 0.0467, 0.25, 0.8511], ["O", "4c", 0.2502, 0.25, 0.0176], ["O", "4c", 0.279, 0.25, 0.7446]], "relaxed_in": "r²SCAN", "starting_structure": "a measured one from the Crystallography Open Database"}, "values": {"bulk_modulus_GPa": 118, "shear_modulus_GPa": 64.3, "young_modulus_GPa": 163, "poisson_ratio": 0.27, "elastically_stable": true, "elastic_constants_GPa": {"C11": 269, "C12": 98.1, "C13": 72.1, "C22": 239, "C23": 70.0, "C33": 137, "C44": 47.0, "C55": 95.4, "C66": 58.5}, "density_g_per_cm3": 4.58, "hydrostatic_bulk_modulus_GPa": 111, "bulk_modulus_bounds_GPa": [111, 125], "shear_modulus_bounds_GPa": [61.4, 67.1], "universal_anisotropy_index": 0.59, "bulk_over_shear_modulus": 1.84, "young_moduli_along_x_y_z_GPa": [212, 187, 108], "linear_compressibilities_along_x_y_z_per_TPa": [1.54, 1.94, 5.49], "longitudinal_sound_speed_km_per_s": 6.67, "transverse_sound_speed_km_per_s": 3.75, "mean_sound_speed_km_per_s": 4.17, "debye_temperature_K": 528, "minimum_lattice_thermal_conductivity_W_per_m_K": 1.4}, "ground_state": {"method": "r²SCAN", "program": "dft", "energy_above_hull_meV_per_atom": 29, "magnetic_order": "none"}, "run_times": {"this_property": ["r²SCAN relaxation in a fixed cell for the elastic constants, 6 runs (28 atoms, 48 k-points): from 34 s to 84 s (both of those: 5 steps) on 4 vCPUs, summing to 5.0 min.", "r²SCAN relaxation in a fixed cell for the elastic constants (28 atoms, 48 k-points, 5 steps): 19 s on 16 vCPUs (AMD EPYC).", "Together these used 25 vCPU-minutes."]}}